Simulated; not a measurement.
{"formula": "Sr5TaN4F2", "space_group": "Amm2", "property": "orbital make-up of the electronic states", "method": {"name": "r²SCAN, with Löwdin's projections of the states", "program": "our DFT code", "known_error": "In our tests on 61 crystals, our DFT code and VASP agreed within 0.05 eV on a centre and 1 point on a share nine times in ten, but another choice of orbitals often changes a share by 10 to 60% of itself, and typically moves a centre by 0.1 eV, or by 0.3 for an early metal's d and 0.7 for a metal's p."}, "notes": ["Our DFT code projects the states on free atoms' orbitals, made orthogonal by Löwdin's method, and our own script averages over energy, so counts and shares are approximate.", "A shell's centre is the mean energy of the middle 80% of its filled states, over all its element's atoms, and its marks are the means around their 10% and 90% points. Its count includes its share of the bonds, so a formally empty shell has one too.", "What a shell has below the lowest energy that is counted, as in the 2s bands of N, O and F, is left out, so its count can be short.", "Energies are from the valence-band top, and states are counted down to −12 eV. A shell may have gaps between its marks, so its centre is a mean and needn't be a level. Weight in a distant band can pull a mark far out, and the centre too.", "The shares of the highest filled and the lowest empty state are means over any states that are degenerate with them. Those within 0.3 eV can differ, since a flatter band nearby can outweigh that state.", "The empty d shell of Sr is projected on for the shares, and not for the counts.", "The d shell of Sr is wide enough to take in part of the neighbours' states, so its weight in the filled states can be too high.", "These states are calculated without spin–orbit coupling, which would split Ta 5d.", "The remaining notes are on the crystal's structure and ground state.", "r²SCAN can choose the wrong magnetic order, or give one to a crystal that really has none."], "structure": {"cell": {"a": 7.378, "b": 10.081, "c": 6.092}, "sites": [["Sr", "2a", 0, 0, 0], ["Sr", "8f", 0.2716, 0.1767, 0.4972], ["Ta", "2b", 0.5, 0, 0.0067], ["N", "4c", 0.287, 0, 0.1982], ["N", "4e", 0.5, 0.1597, 0.8194], ["F", "4d", 0, 0.2266, 0.7988]], "relaxed_in": "r²SCAN", "starting_structure": "a calculated one from the Alexandria database"}, "values": {"filled_shells": {"Ta 5d": {"electrons_per_atom": 2.9, "centre_eV": -3.95, "lower_mark_eV": -4.3, "upper_mark_eV": -3.5}, "N 2p": {"electrons_per_atom": 4.6, "centre_eV": -3.05, "lower_mark_eV": -4.1, "upper_mark_eV": -2.0}, "F 2p": {"electrons_per_atom": 5.8, "centre_eV": -7.65, "lower_mark_eV": -7.9, "upper_mark_eV": -7.3}}, "shares_within_0.3_eV_of_the_valence_band_top_percent": {"Sr 4d": 50, "N 2p": 11, "Ta 5d": 2, "F 2p": 2, "the rest": 35}, "shares_within_0.3_eV_of_the_conduction_band_bottom_percent": {"Sr 4d": 45, "N 2p": 8, "Ta 5d": 3, "F 2p": 2, "the rest": 42}, "shares_of_the_highest_filled_state_percent": {"Sr 4d": 42, "N 2p": 15, "F 2p": 2, "the rest": 40}, "shares_of_the_lowest_empty_state_percent": {"Sr 4d": 60, "N 2p": 6, "Ta 5d": 5, "F 2p": 2, "the rest": 28}}, "ground_state": {"method": "r²SCAN", "program": "our DFT code", "energy_above_hull_meV_per_atom": 70, "magnetic_order": "antiferromagnetic"}, "notes_on_the_results": {"notes": ["The rest of the states lies in shells that aren't named, such as most elements' outer s, or in no orbital, as between the atoms. At the conduction-band bottom and highest filled state it is so large that the named shells are a poor description. Most metals' empty p shells aren't projected on, so their neighbours' counts and shares take in part of that weight.", "The remaining notes are on the crystal's structure and ground state.", "Each spin is spread over several atoms or lies between them. The spin density's absolute value adds up to 0.93 μB per formula unit, and the moments within atomic spheres, without their signs, to 0.16. The state that counts as parallel spins has a net moment of 1.00 μB per formula unit."]}, "run_times": {"this_property": ["Our DFT code, r²SCAN single point with density of states, 2 runs (24 atoms, 60 k-points, 432-point k-mesh for the density of states, spin-polarised): 6.0 to 7.3 min each on 16 vCPUs (Intel Xeon).", "Of these, the runs added for the analysis of the shells (methods run: r²SCAN) used 96 vCPU-minutes.", "Of these, the runs added for the analysis of the band edges (methods run: r²SCAN) used 2.0 vCPU-hours.", "A calculation may also rest on runs that weren't added for it."]}}